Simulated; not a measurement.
{"formula": "KUH2Br8", "space_group": "P-1", "property": "refractive index and optical absorption", "method": {"name": "r²SCAN+rVV10 by independent particles, moved to HSE06's gap, without excitons, local fields, phonons or spin–orbit coupling", "program": "dft", "known_error": "We have no test on magnets, and in our tests on 54 other crystals with direct gaps over 1.2 eV, it missed the refractive index measured below the gap by 3% on average."}, "notes": ["Spin–orbit coupling, which is left out, splits a partly filled f shell, and may change the gap and this spectrum markedly.", "The onsets share the error of HSE06's gap. We have no test on such magnets, and in our tests on four magnetic dioxides of actinides HSE06 missed the measured gap by 0.3 eV on average.", "The remaining notes are on the crystal's structure and ground state.", "A partly filled 5f shell has several states in r²SCAN, and a calculation can end in one that is up to 0.1 eV per atom above the lowest, with another gap and another ranking of the magnetic orders.", "The ground state's moments on uranium are the spins alone, without the orbital moments that spin–orbit coupling brings. The real moments on uranium, and their order, may be quite different, or they may vanish.", "r²SCAN puts the filled 5f levels of uranium too high and the empty ones too low, so the real gap may be much wider than r²SCAN's, as it was by 1.5 to 2 eV in our tests of three dioxides.", "With spin–orbit coupling a gap in r²SCAN+rVV10 is usually too narrow, so it needn't be nearer the real one than the gap without.", "r²SCAN+rVV10 can choose the wrong magnetic order, or give one to a crystal that really has none."], "values": {"refractive_index_at_long_wavelengths": 1.84, "electronic_permittivity": 3.37, "refractive_index_at_589_nm": 1.91, "refractive_index_at_589_nm_by_polarisation": {"at 25° from a": 1.88, "at 31° from b": 1.89, "at 59° from c": 1.95}, "birefringence_at_long_wavelengths": 0.07, "birefringence_at_589_nm": 0.071, "abbe_number": 14, "onset_of_direct_absorption_at_1_per_μm_eV": 3.4, "onset_above_band_gap_eV": 0.45, "onset_of_direct_absorption_at_10_per_μm_eV": 3.61, "direct_absorption_at_589_nm_per_μm": 0, "efficiency_of_an_ideal_solar_cell_0.5_μm_thick_by_direct_absorption_percent": 1.6}, "structure": {"cell": {"a": 6.703, "b": 7.063, "c": 9.163, "alpha": 113.27, "beta": 93.62, "gamma": 103.69}, "sites": [["K", "1a", 0, 0, 0], ["U", "1b", 0, 0, 0.5], ["H", "2i", 0.4594, 0.5383, 0.8026], ["Br", "2i", 0.0617, 0.7192, 0.2176], ["Br", "2i", 0.1395, 0.7872, 0.6515], ["Br", "2i", 0.3891, 0.2538, 0.5491], ["Br", "2i", 0.5065, 0.7328, 0.951]], "relaxed_in": "r²SCAN+rVV10", "starting_structure": "a calculated one from the Alexandria database"}, "ground_state": {"method": "r²SCAN+rVV10", "program": "dft", "energy_above_hull_meV_per_atom": 3, "magnetic_order": "antiferromagnetic"}, "notes_on_the_results": {"notes": ["Every transition is moved up by 1.31 eV, which makes the least direct gap 2.95 eV, as in HSE06. That is also its band gap.", "The transition across r²SCAN+rVV10's least direct gap is forbidden or nearly so: its Kane energy 2|p|²/m is under 0.01 eV. No transition at that point up to 3.0 eV higher has a mean Kane energy of 1 eV.", "Direct absorption that is under 1 per μm, but can still matter in a thick piece, begins at the least direct gap of 2.95 eV.", "The polarisations' onsets lie close together: their spread, from where one reaches 1 per μm to where all do, is 0.07 eV.", "Up to 10 eV, the mean ε₂, smoothed by 0.1 eV, has peaks of 2.4 at 3.9 eV, 2.8 at 5.9 eV and 3.1 at 7.4 eV.", "Sunlight (AM1.5G) offers 2.2 mA/cm² above the band gap of 2.95 eV, of which a film 500 nm thick on a mirror, with no reflection at its front, absorbs 0.7. With only the radiative loss of a perfect absorber with that gap, a film's efficiency would be 1.6%.", "In a magnet one shift for all transitions is crude, and those within an ion's own shell, which colour many such crystals, are missing. Local fields would lower the index and the absorption most for light polarised perpendicular to its chains. With uranium, spin–orbit coupling could lower the edge by anything from almost nothing to about 1.2 eV, and no value from this spectrum is corrected for that. If p, d or f levels of uranium form a band edge, spin–orbit coupling mixes them, which can brighten a weak or forbidden transition, though not one that parity forbids. r²SCAN+rVV10 misplaces the f levels of uranium, so the transitions from or to them are unreliable."]}, "run_times": {"this_property": ["HSE06 single point with band energies, 2 runs (24 atoms, 12 k-points, bands at 8 k-points, spin-polarised): 7.0 to 14 min each on 32 vCPUs.", "PBEsol+U single point, 2 runs (24 atoms, 6 k-points, spin-polarised): 37 to 90 s each on 4 vCPUs (Intel Xeon).", "PBEsol+U search for the lowest filling of the orbitals (24 atoms, 6 k-points, spin-polarised, light settings): 6.0 min on 4 vCPUs (Intel Xeon).", "r²SCAN+rVV10 single point with independent-particle optics, 2 runs (24 atoms, 60 k-points, spin-polarised): 3.4 min (1 k-point for the optics, 70 empty bands) and 34 min (156 empty bands, k·p interpolation between the k-points) on 16 vCPUs.", "Together these used 22 vCPU-hours."]}}